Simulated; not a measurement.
{"formula": "Co2RhAl3", "space_group": "P4/mmm", "property": "relaxed structure and formation energy", "method": {"name": "r²SCAN", "program": "dft", "known_error": "On magnetic metals in our tests, it missed measured formation enthalpies by 0.08 eV per atom and volumes by 2% on average. Its competing phases and elements may have used any of our builds. Put on one zero, their energies agreed within 0.13 meV per atom in nine of ten, but about one magnetic run in fifty ended in another state."}, "notes": ["A learned potential took the relaxation's first steps, and DFT finished it. No distortion of lower symmetry was looked for, except any that an order of spins or orbitals brings, so the crystal may be unstable against one.", "The hull is built from a list of measured and predicted phases of these elements, in the same method. Most of those were relaxed by a learned potential and then loosely by DFT, which in a few left the potential's cell as it was.", "In our tests the cohesive energies of 22 transition metals missed by 0.4 eV per atom on average, and a compound carries its elements' errors in proportion.", "The states at the Fermi level are averaged over about 0.1 eV.", "A label such as Al1 counts that element's sites, in the structure's order.", "The formation energy is relative to ferromagnetic fcc Co (lower in r²SCAN than its usual form), fcc Rh and fcc Al.", "Our list of phases has no other structure of this formula, so none was compared.", "r²SCAN puts the magnetic metals Cr, Fe and Co too low in energy beside many of their compounds, so one that has been made can seem unstable, most of all where that element is among its competing phases. In our tests, the formation energies of CoSb, Co₂P, Zr₂Co, HfCo₂, FeGe, FeSi and Cr₃Si lay about 0.1 to 0.2 eV per atom above measured ones, but those of Pt's alloys with Cr or Fe (CrPt₃, FePt, FePt₃ and Fe₃Pt) lay about as far below.", "r²SCAN can give a metal moments that are too large, or that the real one lacks, and can choose the wrong order."], "values": {"formation_energy_eV_per_atom": -0.74, "energy_above_hull_meV_per_atom": 8, "cohesive_energy_eV_per_atom": 5.02, "band_gap_eV": 0.0, "states_at_fermi_level_per_eV_per_atom": 0.21, "unenhanced_sommerfeld_coefficient_mJ_per_K2_per_mol_of_atoms": 0.5, "density_g_per_cm3": 6.95, "volume_Å3_per_atom": 12.02, "magnetic_order": "antiferromagnetic", "kind_of_order_is_decided_in_this_method": true, "net_moment_μB_per_formula_unit": 0.0, "dimensions_of_bonding": 3, "is_polar": false, "nearest_neighbours_Å": {"Co–Al": 2.47, "Rh–Al": 2.56}, "neighbours": {"Co": "8 Al at 2.47 Å, 5 Co (1 at 2.76 and 4 at 2.90 Å) and 1 Rh at 2.90 Å", "Rh": "8 Al at 2.56 Å, 4 Rh at 2.90 Å and 2 Co at 2.90 Å", "Al1": "8 Co at 2.47 Å and 6 Al (2 at 2.75 and 4 at 2.90 Å)", "Al2": "4 Co at 2.47 Å, 4 Rh at 2.56 Å and 5 Al (1 at 2.75 and 4 at 2.90 Å)"}, "lowest_mixture_of_other_formulas": [{"formula": "CoAl", "space_group": "Pm-3m", "share_of_atoms": 0.667, "formation_energy_eV_per_atom": -0.537, "structure_is_from": "the Materials Project"}, {"formula": "RhAl", "space_group": "Pm-3m", "share_of_atoms": 0.333, "formation_energy_eV_per_atom": -1.167, "structure_is_from": "the Materials Project"}], "energy_above_that_mixture_meV_per_atom": 8}, "structure": {"cell": {"a": 2.901, "c": 8.567}, "sites": [["Co", "2g", 0, 0, 0.3388], ["Rh", "1a", 0, 0, 0], ["Al", "1d", 0.5, 0.5, 0.5], ["Al", "2h", 0.5, 0.5, 0.1791]], "relaxed_in": "r²SCAN", "before_relaxation": {"source": "a calculated one from the Alexandria database", "space_group": "P4/mmm", "cell": {"a": 2.914, "c": 8.676}, "sites": [["Co", "2g", 0, 0, 0.3386], ["Rh", "1a", 0, 0, 0], ["Al", "1d", 0.5, 0.5, 0.5], ["Al", "2h", 0.5, 0.5, 0.1792]]}}, "notes_on_the_results": {"notes": ["The relaxed crystal is itself among the listed phases, one from Alexandria.", "Its electrons could fill whole bands, but these overlap the next by at least 1.57 eV."]}, "run_times": {"relaxation_and_ground_state": ["The learned potential PET-OMat, first guess at the structure, which DFT may not use (6 atoms): 7 s on 4 vCPUs (Intel Xeon).", "r²SCAN single point, 17 runs: from 5 s (6 atoms, 588 k-points, light settings) to 33 s (12 atoms, 400 k-points, spin-polarised, light settings) on 4 vCPUs (AMD EPYC), summing to 4.2 min.", "r²SCAN single point, 5 runs (spin-polarised): from 9 s (12 atoms, 400 k-points, light settings) to 35 s (24 atoms, 192 k-points, light settings) on 16 vCPUs (AMD EPYC), summing to 88 s.", "r²SCAN relaxation (6 atoms, 486 k-points, spin-polarised, 5 steps): 14 s on 4 vCPUs (AMD EPYC).", "r²SCAN relaxation, 4 runs (spin-polarised): from 8 s (12 atoms, 294 k-points, 6 steps) to 14 s (12 atoms, 576 k-points, 4 steps) on 16 vCPUs (AMD EPYC), summing to 47 s.", "r²SCAN single point, 2 runs (12 atoms, spin-polarised, light settings): 33 s (294 k-points) and 45 s (400 k-points) on 4 vCPUs (AMD EPYC).", "r²SCAN single point with band energies (6 atoms, 1,152 k-points, bands at 288 k-points, spin-polarised): 16 s on 16 vCPUs (AMD EPYC).", "Together these used 64 vCPU-minutes."]}}